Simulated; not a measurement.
{"formula": "ErPO4", "space_group": "I4_1/amd", "property": "point defect", "of": {"defect": "interstitial H"}, "method": {"name": "HSE06 supercell at one k-point, with the atoms held where r²SCAN left them after a search in PBEsol, and corrected for its size", "program": "VASP 6.6.1, with our DFT code for the band gap and the permittivities, and pydefect 0.10.1 for the correction", "known_error": "Hydrogen's levels were 0.09 eV from measured ones on average in eight semiconductors, though in wide gaps it came out deep where a shallow state is also seen."}, "notes": ["Charges from +1 to −3 were calculated, in a supercell of 72 atoms whose images lie 9.7 Å apart. There, at one mean-value k-point, away from Γ, VASP relaxed 16 defect structures with PBEsol, and then, with r²SCAN, the best at each charge that the defect held. A relaxation stops, often at its first step in the second functional, once it is predicted to gain under 4 meV more in the first or 8 meV in the second, and that gain is counted. One that runs out of steps may have up to 50 meV left. The size correction (after Kumagai and Oba) uses a static permittivity of 8.0 to 9.2 by axis.", "The study in r²SCAN has these doubts. A charge more negative than −1 would be unusual for this defect, and isn't counted. Its last electrons may be trapped on the host's atoms beside it. Whether a charge more negative than −1 is stable isn't known, since that turns on an energy that this method can't give. The hybrid ran only on its structures, so a level beside a charge of −3 isn't settled here either.", "Only its likeliest places were calculated, so a lower one may have been missed. Only the nearest neighbours are listed, so longer bonds may be left out.", "The remaining notes are on the crystal's structure and ground state.", "Er is calculated as trivalent, with its 4f electrons held in the core, so their moment and levels are left out. Its PAW file is pslibrary's, regenerated with an added f projector that was set by agreement with VASP.", "The gap in r²SCAN is usually too narrow, but the 4f levels that are left out, above all Pr's and Tb's, can really lie inside a wide gap, and make the real one narrower still."], "caution": "Some of these results are doubtful; see the notes after them.", "values": {"host_band_gap_eV": 8.09, "stable_charges": [1, -1], "further_charges_may_be_stable": true, "transition_levels": [{"charges": "+1/-1", "above_valence_band_eV": 4.99, "below_conduction_band_eV": 3.1}]}, "structure": {"origin_choice": 2, "cell": {"a": 6.835, "c": 5.971}, "sites": [["Er", "4a", 0, 0.75, 0.125], ["P", "4b", 0, 0.25, 0.375], ["O", "16h", 0, 0.0741, 0.2138]], "relaxed_in": "r²SCAN", "starting_structure": "a measured one from the Crystallography Open Database"}, "ground_state": {"method": "r²SCAN", "program": "our DFT code", "energy_above_hull_meV_per_atom": 0, "magnetic_order_without_4f_moments": "none"}, "notes_on_the_results": {"notes": ["VASP then ran HSE06 on five of the defect's structures and on the perfect cell, with the atoms held. Those are the states that were stable in r²SCAN or might become so, and the hybrid hasn't tested any other charge. The valence-band top is the perfect cell's highest level, moved by r²SCAN's step from its k-point to the true top, and the gap of 8.1 eV is HSE06's by our DFT code. The 4f electrons of Er are held in the core, so any band edge, level or trapping that they would bring is left out.", "As the Fermi level rises through the gap, the defect's charge seems to go from +1 to −1, then −3. (+1/−1) lies 4.99 eV above the valence-band top and 3.10 eV below the conduction-band bottom. It takes more than one electron at once (negative U), and there the charge 0 lies 1.03 eV higher. (−1/−3) isn't settled, and came out 7.31 eV above the valence-band top and 0.78 eV below the conduction-band bottom. It takes more than one electron at once (negative U), and there the charge −2 lies 0.74 eV higher.", "Counting from the valence-band top, the study from r²SCAN's energies, in the same gap, has (+1/−1) at 4.91 eV; (−1/−3) at 7.23 eV. Not all of that study's levels are settled.", "At a charge of +1, it has 1 O at 1.03 Å. At a charge of −1, it has 1 P at 1.40 Å. At a charge of −3, it has 2 Er at 2.00 to 2.05 Å, 4 O at 2.22 to 2.37 Å and 1 P at 2.37 Å, and one O atom has moved 1.1 Å away from it.", "HSE06 often makes so wide a gap too narrow, by a few tenths of an eV or, in the widest, by over 2 eV, so levels may lie further from one edge or both than is given, and one just inside the true gap may be missed.", "The remaining notes are on the crystal's structure and ground state.", "Learned potentials relaxed some other structures of this formula and put them higher, and DFT didn't calculate them, so one may still be lower."]}, "run_times": {"this_property": ["Our DFT code, r²SCAN single point (12 atoms, 4×4×4 k-mesh): 5 s on 4 vCPUs (Intel Xeon 6975P-C).", "Our DFT code, HSE06 single point with band energies (12 atoms, 32 k-points, bands at 1 k-point): 18 s on 16 vCPUs (AMD EPYC).", "Our DFT code, r²SCAN single point with band energies (12 atoms, 5×5×5 k-mesh, bands at 4 k-points): 6 s on 4 vCPUs (AMD EPYC).", "Our DFT code, r²SCAN DFPT Γ-point phonons, permittivity and Born charges with their ground state (12 atoms, 4×4×4 k-mesh): 47 s on 16 vCPUs (AMD EPYC).", "pydefect, finite-size charge corrections, 22 runs: 2 to 3 s each on 4 vCPUs (AMD EPYC), summing to 47 s.", "Its runs, timed or not, include those on the perfect crystal, and the semilocal search for the defect's structures."]}}